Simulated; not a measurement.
{"formula": "C22H28K2O14", "space_group": "P-1", "property": "relaxed structure and formation energy", "method": {"name": "r²SCAN+rVV10", "program": "dft", "known_error": "On molecular and organic crystals with hydrogen in our tests, none with a Hubbard U, it put 14 formation energies 0.1 eV per atom below their measured enthalpies, and made volumes 5% too small, on average. Its competing phases and elements may have used one too. Put on one zero, their energies agreed within 0.13 meV per atom in nine of ten, but about one magnetic run in fifty ended in another state."}, "notes": ["The hull is built from a list of measured and predicted phases of these elements, in the same method. Most of those were relaxed by a learned potential and then loosely by DFT, which in a few left the potential's cell as it was.", "The formation energy leaves out zero-point energy, which matters with so much hydrogen.", "An organic compound can lie far above the hull and still keep, since its bonds change only over high barriers.", "The groups are judged by their atoms' distances, and leave out bonds to metals.", "A label such as H1 counts that element's sites, in the structure's order.", "The formation energy is relative to bcc K, H₂ molecules, graphite and O₂ molecules.", "Our list of phases has no other structure of this formula, so none was compared.", "The gap in r²SCAN+rVV10 is typically 20 to 30% too narrow, by our tests."], "values": {"formation_energy_eV_per_atom": -0.619, "energy_above_hull_meV_per_atom": 125, "cohesive_energy_eV_per_atom": 4.81, "band_gap_eV": 2.96, "gap_is_direct": false, "least_direct_gap_eV": 3.0, "density_g_per_cm3": 1.59, "volume_Å3_per_atom": 9.41, "magnetic_order": "none", "covalent_groups_of_non_metals_per_formula_unit": {"C22H12O6": 1, "H2O": 8}, "dimensions_of_bonding": 2, "is_polar": false, "nearest_neighbours_Å": {"H–O": 0.97, "H–C": 1.08, "C–O": 1.23, "C–C": 1.38, "K–O": 2.68}, "neighbours": {"K": "7 O at 2.68 to 3.14 Å and 2 C at 3.43 and 3.48 Å [1 more C at 3.62 Å]", "H1, H5, H6, H10, H13 and H14": "1 C at 1.08 to 1.09 Å", "H2, H3, H4, H7, H9 and H12": "1 O at 0.97 to 0.98 Å, facing 1 O at 1.76 to 1.96 Å (O–H···O 148 to 173°)", "H8 and H11": "1 O at 0.98 Å, facing 1 O at 1.72 to 1.74 Å (O–H···O 175 to 179°)", "C1, C5, C6, C7 and C9": "1 H at 1.08 to 1.09 Å and 2 C at 1.38 to 1.40 Å (C–C–C 120 to 121°)", "C2, C8 and C10": "3 C at 1.39 to 1.50 Å", "C3": "1 H at 1.09 Å, 2 C at 1.38 and 1.40 Å (C–C–C 120°) and 1 K at 3.43 Å", "C4": "1 O at 1.23 Å and 2 C at 1.47 and 1.50 Å", "C11": "2 O at 1.26 Å (125° apart) and 1 C at 1.50 Å", "O1 and O6": "1 C at 1.23 to 1.26 Å and 1 K at 2.84 to 2.85 Å", "O2 and O5": "2 H at 0.97 to 0.98 Å (106 to 109° apart) and 2 K at 2.68 to 2.88 Å (K–O–K 92 to 94°)", "O3": "2 H at 0.98 Å (106° apart)", "O4": "2 H at 0.98 Å (109° apart) and 1 K at 3.14 Å", "O7": "1 C at 1.26 Å"}, "shortest_distances_of_other_pairs_Å": {"K–K": 3.88}, "lowest_mixture_of_other_formulas": [{"formula": "H2O", "space_group": "R-3", "share_of_atoms": 0.432, "formation_energy_eV_per_atom": -1.067, "structure_is_from": "the Materials Project"}, {"formula": "C", "share_of_atoms": 0.295}, {"formula": "K4(CO3)2·3H2O", "space_group": "C2/c", "share_of_atoms": 0.159, "formation_energy_eV_per_atom": -1.595, "structure_is_from": "the Materials Project"}, {"formula": "CH4", "space_group": "I-43m", "share_of_atoms": 0.114, "formation_energy_eV_per_atom": -0.258, "structure_is_from": "the Materials Project"}], "energy_above_that_mixture_meV_per_atom": 125}, "structure": {"cell": {"a": 5.901, "b": 8.394, "c": 13.225, "alpha": 105.56, "beta": 98.17, "gamma": 93.51}, "sites": [["K", "2i", 0.2108, 0.0545, 0.4113], ["H", "2i", 0.0295, 0.3341, 0.1693], ["H", "2i", 0.0686, 0.4504, 0.3843], ["H", "2i", 0.2018, 0.2623, 0.6386], ["H", "2i", 0.2364, 0.4525, 0.5493], ["H", "2i", 0.2167, 0.1894, 0.0652], ["H", "2i", 0.2858, 0.8386, 0.2036], ["H", "2i", 0.2943, 0.1065, 0.6702], ["H", "2i", 0.3017, 0.3792, 0.3526], ["H", "2i", 0.308, 0.6706, 0.464], ["H", "2i", 0.3544, 0.5547, 0.2174], ["H", "2i", 0.326, 0.5528, 0.6681], ["H", "2i", 0.3432, 0.8154, 0.5692], ["H", "2i", 0.3577, 0.6114, 0.9037], ["H", "2i", 0.4256, 0.3321, 0.9215], ["C", "2i", -0.0023, 0.5447, 0.8419], ["C", "2i", 0.074, 0.2288, 0.8593], ["C", "2i", 0.1465, 0.7388, 0.1795], ["C", "2i", 0.1192, 0.0566, 0.8551], ["C", "2i", 0.1845, 0.5811, 0.1874], ["C", "2i", 0.216, 0.5141, 0.8826], ["C", "2i", 0.2541, 0.3571, 0.8924], ["C", "2i", 0.3238, 0.031, 0.9275], ["C", "2i", 0.3419, 0.1069, 0.0362], ["C", "2i", 0.4851, 0.9237, 0.8904], ["C", "2i", 0.484, 0.8457, 0.7737], ["O", "2i", -0.0075, 0.9366, 0.7959], ["O", "2i", 0.1839, 0.1409, 0.6208], ["O", "2i", 0.2036, 0.4701, 0.6219], ["O", "2i", 0.2238, 0.4293, 0.4126], ["O", "2i", 0.332, 0.791, 0.4921], ["O", "2i", 0.4329, 0.9309, 0.7105], ["O", "2i", 0.4597, 0.3006, 0.2518]], "relaxed_in": "r²SCAN+rVV10", "before_relaxation": {"source": "a measured one from the Crystallography Open Database", "space_group": "P-1", "cell": {"a": 6.153, "b": 8.455, "c": 13.391, "alpha": 105.68, "beta": 98.87, "gamma": 92.74}, "sites": [["K", "2i", 0.2094, 0.0488, 0.4075], ["H", "2i", 0.0058, 0.3404, 0.1545], ["H", "2i", 0.104, 0.441, 0.387], ["H", "2i", 0.201, 0.246, 0.631], ["H", "2i", 0.234, 0.457, 0.559], ["H", "2i", 0.237, 0.1742, 0.0609], ["H", "2i", 0.2448, 0.8112, 0.1902], ["H", "2i", 0.274, 0.111, 0.66], ["H", "2i", 0.287, 0.379, 0.356], ["H", "2i", 0.297, 0.694, 0.466], ["H", "2i", 0.3046, 0.5427, 0.1966], ["H", "2i", 0.306, 0.538, 0.66], ["H", "2i", 0.338, 0.809, 0.557], ["H", "2i", 0.3511, 0.5986, 0.9019], ["H", "2i", 0.4112, 0.3322, 0.9141], ["C", "2i", 0.0185, 0.5516, 0.8504], ["C", "2i", 0.0899, 0.234, 0.861], ["C", "2i", 0.1242, 0.7282, 0.1713], ["C", "2i", 0.1303, 0.0602, 0.8559], ["C", "2i", 0.1594, 0.5693, 0.1757], ["C", "2i", 0.2309, 0.5154, 0.8836], ["C", "2i", 0.2668, 0.3569, 0.8901], ["C", "2i", 0.3293, 0.032, 0.9284], ["C", "2i", 0.344, 0.1029, 0.0363], ["C", "2i", 0.4877, 0.9285, 0.8908], ["C", "2i", 0.4886, 0.8543, 0.7743], ["O", "2i", 0.006, 0.9437, 0.7978], ["O", "2i", 0.1771, 0.1401, 0.6166], ["O", "2i", 0.2059, 0.4756, 0.6217], ["O", "2i", 0.219, 0.4214, 0.4091], ["O", "2i", 0.3471, 0.7945, 0.4932], ["O", "2i", 0.4421, 0.9434, 0.7139], ["O", "2i", 0.459, 0.2912, 0.2528]]}}, "measured": ["Measured at 180 K: a = 6.153 Å, b = 8.455 Å, c = 13.391 Å, α = 105.68°, β = 98.87° and γ = 92.74° (Wang et al., Acta Crystallographica E, 2006; COD 2208169). The relaxed volume is 5.8% smaller. In the measured cell, the relaxed fractional coordinates put every atom but H within 0.21 Å of its measured place, and every H within 0.37 Å. A measured place of H is often rough, above all where it was found with X-rays, which hardly see H and put it too near the atom that it is bonded to."], "notes_on_the_results": {"notes": ["DFT reaches this structure both by itself and after a learned potential has taken the relaxation's first steps. No distortion of lower symmetry was looked for, except any that an order of spins or orbitals brings, so the crystal may be unstable against one.", "Its volume ends 6% smaller than in the measured structure from which it began. The calculation leaves out thermal and zero-point expansion.", "The strongest bonds, judged by their lengths, form layers and separate H₂O groups, and the shortest contact between those is H–O at 1.72 Å. Between atoms other than H it is O–O at 2.70 Å.", "No moments survive from a start with parallel spins.", "The band gap is indirect, from the zone-boundary point k = (0, 0, 0.5) to the zone-boundary point k = (0.5, 0.5, −0.5). The least direct gap lies at the zone-boundary point k = (0.5, 0.5, −0.5). Here k is in the reciprocal axes of the conventional cell."]}, "run_times": {"relaxation_and_ground_state": ["The learned potential PET-MAD, first guess at the structure, which DFT may not use (66 atoms): 37 s on 4 vCPUs (Intel Xeon).", "r²SCAN+rVV10 single point, 2 runs (66 atoms, 20 k-points, spin-polarised): 18 to 26 s each on 16 vCPUs (AMD EPYC).", "r²SCAN+rVV10 relaxation, 4 runs (66 atoms): from 20 s (12 k-points, 8 steps) to 37 s (20 k-points, 12 steps) on 16 vCPUs (AMD EPYC), summing to 1.9 min.", "r²SCAN+rVV10 single point with band energies, 3 runs (66 atoms, 24 k-points): from 20 s (bands at 30 k-points) to 31 s (bands at 110 k-points) on 16 vCPUs (AMD EPYC), summing to 74 s.", "Together these used 64 vCPU-minutes."]}}